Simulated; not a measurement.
{"formula": "Ba(O2)5", "space_group": "P4/mcc", "property": "barrier to an ion's migration", "of": {"ion": "Ba", "charge": 2, "mechanism": "interstitial", "path": "the easiest"}, "method": {"name": "a search for hops in the learned potential PET-OMat, which gave no path to be calculated in r²SCAN+rVV10", "program": "UPET 0.3.1 and ASE 3.30", "known_error": "For insulators' own interstitials we have compared only four barriers with measurements, and plain r²SCAN was 0.2 to 0.4 eV too low for F in three fluorites, and 0.06 for Ag in AgBr; none of those tests was on a magnet."}, "notes": ["Within one search, any second potential only recalculates the energies, with no atom moved, and its figures aren't given here.", "The remaining notes are on the crystal's structure and ground state.", "Where the moments lie on non-metals, the gap in r²SCAN+rVV10 can be far narrower than a hybrid functional's.", "r²SCAN+rVV10 can choose the wrong magnetic order, or give one to a crystal that really has none."], "caution": "Some of these results are doubtful; see the notes after them.", "structure": {"cell": {"a": 5.759, "c": 10.014}, "sites": [["Ba", "2a", 0, 0, 0.25], ["O", "4h", 0.5, 0.5, 0.0601], ["O", "16n", 0.0413, 0.3994, 0.1014]], "relaxed_in": "r²SCAN+rVV10", "starting_structure": "a calculated one from the Materials Project"}, "values": {"barrier_eV": null}, "ground_state": {"method": "r²SCAN+rVV10", "program": "dft", "energy_above_hull_meV_per_atom": 167, "magnetic_order": "ferrimagnetic", "kind_of_order_is_decided_in_this_method": false}, "notes_on_the_results": {"notes": ["No barrier is given, since the perfect crystal is unstable in the learned potential PET-OMat: relaxed from small random shifts, its atoms end up to 2.8 Å from their sites, and its energy falls by 14 meV per atom, which is too far for the search to follow hops between those sites. That rests on structures that the potential relaxed and DFT didn't.", "The remaining notes are on the crystal's structure and ground state.", "The magnetic order is undecided, since the lowest states are too close to rank with confidence.", "The gap depends on the order: in r²SCAN+rVV10 and on the same k-points, another state, with opposed spins and no net moment, has a gap that is 0.15 eV wider."]}, "run_times": {"this_property": ["The learned potential PET-OMat, relaxations and nudged elastic bands for an interstitial's hops, unfinished (89 atoms): 97 s on 16 vCPUs (AMD EPYC)."]}}